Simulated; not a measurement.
{"formula": "KSi2O4(OH)", "space_group": "C2/m", "property": "effective masses", "method": {"name": "r²SCAN without spin–orbit coupling or phonons, as the bare bands' conductivity masses, averaged over each edge's carriers at 300 K", "program": "The DFT code and BoltzTraP2 26.3.1", "known_error": "We have no test on bands as narrow as its holes', whose masses depend strongly on the functional, and whose real carriers often hop as small polarons, while in our tests the electrons' masses of 12 semiconductors were 8% off HSE06's."}, "notes": ["A carrier's mass is the harmonic mean over directions.", "The distance to the next band is the least at one k-point, among the states within 0.1 eV of the edge.", "Coordinates of k are in the reciprocal axes of the conventional cell.", "The remaining notes are on the crystal's structure and ground state.", "The gap in r²SCAN is typically 20 to 30% too narrow, by our tests."], "values": {"electron_mass_mₑ": 0.54, "electron_masses_by_direction_mₑ": {"at 16° from the normal to the ab plane": 0.57, "across that direction": 0.53}, "electron_density_of_states_mass_mₑ": 0.53, "effective_density_of_conduction_states_at_300_K_per_cm3": 9.8e+18, "conduction_bottom_at": "Γ", "distance_to_the_next_conduction_band_eV": 2.07, "hole_mass_mₑ": 18, "hole_masses_by_direction_mₑ": {"along a": 13, "along b": 17, "normal to the ab plane": 38}, "hole_density_of_states_mass_mₑ": 19, "effective_density_of_valence_states_at_300_K_per_cm3": 2.1e+21, "valence_top_at": "near k = (0.83, 0.36, −0.25)", "distance_to_the_next_valence_band_eV": 0.0}, "structure": {"cell": {"a": 14.503, "b": 8.386, "c": 9.708, "beta": 123.23}, "sites": [["K", "2a", 0, 0, 0], ["K", "2c", 0, 0, 0.5], ["K", "4i", 0.3141, 0, 0.4779], ["H", "8j", 0.0856, 0.2323, 0.3026], ["Si", "8j", 0.0938, 0.3142, 0.7904], ["Si", "8j", 0.1947, 0.3152, 0.1739], ["O", "4i", 0.3179, 0, 0.7865], ["O", "4i", 0.3854, 0, 0.2354], ["O", "8j", 0.03, 0.2581, 0.3423], ["O", "8j", 0.1216, 0.2869, 0.9746], ["O", "8j", 0.1576, 0.1969, 0.2608], ["O", "8j", 0.1752, 0.2073, 0.7617]], "relaxed_in": "r²SCAN", "starting_structure": "a calculated one from the Materials Project"}, "ground_state": {"method": "r²SCAN", "program": "dft", "energy_above_hull_meV_per_atom": 0, "magnetic_order": "none"}, "run_times": {"this_property": ["r²SCAN single point with band energies, 5 runs (36 atoms, 24 k-points): from 14 s (bands at 39 k-points) to 48 s (bands at 320 k-points) on 16 vCPUs (AMD EPYC), summing to 3.0 min.", "r²SCAN single point with band energies (36 atoms, 24 k-points, bands at 1 k-point): 17 s on 4 vCPUs (AMD EPYC).", "BoltzTraP2, band interpolation and Boltzmann transport (36 atoms, 9 bands, 350 irreducible k-points): 6 s on 4 vCPUs (AMD EPYC).", "Together these used 49 vCPU-minutes."]}}